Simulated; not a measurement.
{"formula": "NpP", "space_group": "Fm-3m", "property": "orbital make-up of the electronic states", "method": {"name": "r²SCAN, with Löwdin's projections of the states", "program": "our DFT code", "known_error": "In our tests on 61 crystals, our DFT code and VASP agreed within 0.05 eV on a centre and 1 point on a share nine times in ten, but another choice of orbitals often changes a share by 10 to 60% of itself, and typically moves a centre by 0.1 eV, or by 0.3 for an early metal's d and 0.7 for a metal's p."}, "notes": ["Our DFT code projects the states on free atoms' orbitals, made orthogonal by Löwdin's method, and our own script averages over energy, so counts and shares are approximate.", "A shell's centre is the mean energy of the middle 80% of its filled states, over all its element's atoms, and its marks are the means around their 10% and 90% points. Its count includes its share of the bonds, so a formally empty shell has one too.", "Energies are from the Fermi level, and states are counted down to −12 eV, or −17 for Np 6d and P 3p. A shell may have gaps between its marks, so its centre is a mean and needn't be a level. Weight in a distant band can pull a mark far out, and the centre too.", "In reality the 5f states of Np are much changed by spin–orbit coupling and by correlation, which are left out, so their figures are only a rough guide.", "Densities of states are of both spins, and are converged to about 5%, except beside narrow peaks and in dips. Those at the Fermi level are averaged over about 0.1 eV, so beside a steep edge they take in its tail.", "The rest of the states lies in shells that aren't named, such as most elements' outer s, or in no orbital, as between the atoms. Most metals' empty p shells aren't projected on, so their neighbours' counts and shares take in part of that weight.", "The d shell of Np is wide enough to take in part of the neighbours' states, so its weight in the filled states and at the Fermi level can be too high.", "The remaining notes are on the crystal's structure and ground state.", "A partly filled 5f shell has several states in r²SCAN, and a calculation can end in one that is up to 0.1 eV per atom above the lowest, with another gap and another ranking of the magnetic orders. In our tests, r²SCAN's volumes for metals with moments on uranium, plutonium or americium ran from 6% too small to 15% too large.", "The ground state's moments on neptunium are the spins alone, without the orbital moments that spin–orbit coupling brings. The real moments on neptunium, and their order, may be quite different, and in many such metals they vanish.", "DFT can miss strong correlation in the 5f bands of neptunium, so the real states at the Fermi level may be quite different.", "r²SCAN can give a metal moments that are too large, or that the real one lacks, and can choose the wrong order."], "caution": "The crystal's structure or ground state is in some doubt; see the notes after the results.", "structure": {"cell": {"a": 5.76}, "sites": [["Np", "4a", 0, 0, 0], ["P", "4b", 0.5, 0.5, 0.5]], "relaxed_in": "r²SCAN", "starting_structure": "a calculated one from the Materials Project"}, "values": {"filled_shells": {"Np 6d": {"electrons_per_atom": 2.3, "centre_eV": null, "lower_mark_eV": null, "upper_mark_eV": -0.9}, "Np 5f": {"electrons_per_atom": 4.0, "centre_eV": -0.84, "lower_mark_eV": -1.9, "upper_mark_eV": -0.3}, "P 3p": {"electrons_per_atom": 3.6, "centre_eV": -2.6, "lower_mark_eV": -4.0, "upper_mark_eV": -1.7}}, "states_at_the_fermi_level_per_eV_per_atom": 0.35, "mean_states_per_eV_per_atom_in_ranges_from_the_fermi_level": {"−1.5 to 0 eV": 1.37, "−0.3 to 0 eV": 0.66, "0 to 0.3 eV": 0.38, "0 to 1.5 eV": 1.33}, "shares_at_the_fermi_level_percent": {"Np 5f": 55, "Np 6d": 34, "P 3p": 10, "the rest": 2}, "states_at_the_fermi_level_per_eV_per_atom_of_its_element": {"Np 6d": 0.23, "Np 5f": 0.38, "P 3p": 0.066}}, "ground_state": {"method": "r²SCAN", "program": "our DFT code", "energy_above_hull_meV_per_atom": 0, "magnetic_order": "ferromagnetic", "kind_of_order_is_decided_in_this_method": false}, "notes_on_the_results": {"notes": ["Part of Np 6d lies far down, among the s bands, which pull its lower mark down to −9.7 eV, and can pull its centre too, which comes out at −3.25 eV, so neither is given as a value.", "Within 1.5 eV of the Fermi level the density of states, per eV and atom and averaged over about 0.1 eV, is highest (3.07) at +1.30 eV. It stays above half of that from +0.93 to +1.43 eV. Within 1.5 eV of the Fermi level it is lowest (0.32) at +0.05 eV.", "The remaining notes are on the crystal's structure and ground state.", "A distortion to a lower symmetry strains the crystal by up to 0.9%, which is averaged out in the structure that is given.", "Spin–orbit coupling takes the ground state's density of states at the Fermi level from 0.35 to 0.52 per eV per atom. So large a change may come from a sharp peak, and is then unreliable."]}, "run_times": {"this_property": ["Our DFT code, r²SCAN single point with density of states (8 atoms, 7×7×7 k-mesh, 13×13×13 k-mesh for the density of states, spin-polarised): 32 s on 16 vCPUs (AMD EPYC)."]}}